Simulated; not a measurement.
{"formula": "ZnSnP2", "space_group": "I-42d", "property": "relaxed structure and ground state", "method": {"name": "rev-vdW-DF2", "program": "VASP 6.6.1", "in_general": "The crystal is relaxed with density functional theory in VASP, a plane-wave PAW code, using rev-vdW-DF2, a nonlocal van der Waals functional, with spin. DFT starts from a learned potential's guess (PET-MAD or PET-OMat) where that lies near the starting structure, and from the starting structure too where the guess goes far. A few collinear magnetic orders are tried wherever a moment survives, and the relaxation keeps the starting symmetry unless such an order lowers it. All this is at 0 K, for perfectly ordered crystals, without zero-point energy, spin–orbit coupling or a Hubbard U. VASP gives the energies, forces and stresses, and our own optimiser moves the atoms and the cell, with the stress corrected for the finite cutoff."}, "values": {"volume_Å3_per_atom": 22.87, "density_g_per_cm3": 4.47, "formation_energy_eV_per_atom": -0.199, "band_gap_eV": 0.66, "least_direct_gap_eV": 0.66, "magnetic_order": "none"}, "structure": {"cell": {"a": 5.671, "c": 11.379}, "sites": [["Zn", "4a", 0, 0, 0], ["Sn", "4b", 0, 0, 0.5], ["P", "8d", 0.2266, 0.25, 0.125]], "relaxed_in": "rev-vdW-DF2", "starting_structure": "a calculated one from the Materials Project", "before_relaxation": {"space_group": "I-42d", "cell": {"a": 5.648, "c": 11.324}, "sites": [["Zn", "4a", 0, 0, 0], ["Sn", "4b", 0, 0, 0.5], ["P", "8d", 0.2286, 0.25, 0.125]]}}, "notes_on_the_results": {"notes": ["Relaxed ZnSnP₂: space group I-42d, 8 atoms in the primitive cell, 22.87 Å³ per atom, 4.47 g/cm³", "Neighbours: Zn has 4 P at 2.38 Å [ZnP₄ tetrahedron]. Sn has 4 P at 2.54 Å [SnP₄ tetrahedron]. P has 2 Zn at 2.38 Å and 2 Sn at 2.54 Å.", "Formation energy: −0.199 eV per atom, from hcp Zn (space group P6_3/mmc), grey Sn (space group Fd-3m) and black P (space group Cmce; measured enthalpies start from red P or else from white P, which lies higher).", "Magnetism: no moments survive from a start with parallel spins.", "Band gap (rev-vdW-DF2): 0.66 eV, direct, at Γ."]}, "run_times": {"this_calculation": ["VASP, rev-vdW-DF2 single point, 3 runs (8 atoms): from 39 s (128 k-points) to 54 s (32 k-points, spin-polarised, light settings) on 16 vCPUs, summing to 2.4 min.", "The learned potential PET-OMat, finite-difference Hessian to precondition DFT's relaxation (8 atoms): 12 s on 4 vCPUs (AMD EPYC).", "VASP, rev-vdW-DF2 relaxation (8 atoms, 75 k-points, 3 steps): 73 s on 16 vCPUs (Intel Xeon).", "VASP, rev-vdW-DF2 single point with band energies (8 atoms, 147 k-points, bands at 83 k-points): 2.5 min on 16 vCPUs (AMD EPYC).", "Together these used 97 vCPU-minutes."]}}